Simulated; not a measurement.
{"formula": "SrCuF6", "space_group": "P-1", "property": "electric field gradients and quadrupole couplings", "method": {"name": "r²SCAN", "program": "dft", "known_error": "In our tests on 74 crystals, none a known magnet or with a U, 83 quadrupole couplings lay typically 10% from the measured ones, but small ones can be far off, and in four salts with nearly degenerate d orbitals Fe's Mössbauer splittings were mostly 1.6 to 3 times too large."}, "notes": ["The gradients are for atoms at rest. Vzz is the tensor's principal value of largest size. A coupling is the size of eQVzz/h, for the isotope's tabulated quadrupole moment Q (Stone, IAEA, INDC(NDS)-0833, 2021). A site's number counts its element's sites in the structure's order.", "The gradients are those of the magnetic state, whose order, uneven filling of the orbitals or slight distortion can give a site a gradient or an asymmetry that the structure's symmetry forbids. Where it makes a site's atoms differ, the largest is given. An NQR line leaves out the hyperfine field of that order, which would split it.", "The remaining notes are on the crystal's structure and ground state.", "r²SCAN can choose the wrong magnetic order, or give one to a crystal that really has none."], "caution": "The crystal's structure or ground state is in some doubt; see the notes after the results.", "structure": {"cell": {"a": 4.485, "b": 4.69, "c": 5.968, "alpha": 103.17, "beta": 127.47, "gamma": 81.5}, "sites": [["Sr", "1a", 0, 0, 0], ["Cu", "1g", 0, 0.5, 0.5], ["F", "2i", 0.0857, 0.5636, 0.2605], ["F", "2i", 0.2939, 0.1839, 0.5568], ["F", "2i", 0.3961, 0.7477, 0.8227]], "relaxed_in": "r²SCAN", "starting_structure": "a calculated one from the Alexandria database"}, "values": {"sites": {"Sr": {"Vzz_1e21_V_per_m2": 3.96, "asymmetry": 0.72, "isotope": "87Sr", "quadrupole_coupling_size_MHz": 29.2, "highest_NQR_line_MHz": 4.65}, "Cu": {"Vzz_1e21_V_per_m2": -13.3, "asymmetry": 0.15, "Vzz_axis": "towards a neighbouring F", "isotope": "63Cu", "quadrupole_coupling_size_MHz": 70.8, "highest_NQR_line_MHz": 35.5}, "F1": {"Vzz_1e21_V_per_m2": 23.9, "asymmetry": 0.18}, "F2": {"Vzz_1e21_V_per_m2": 24.8, "asymmetry": 0.17}, "F3": {"Vzz_1e21_V_per_m2": 15.8, "asymmetry": 0.23}}}, "ground_state": {"method": "r²SCAN", "program": "dft", "energy_above_hull_meV_per_atom": 0, "magnetic_order": "antiferromagnetic"}, "notes_on_the_results": {"notes": ["By Löwdin's projections, Cu's d orbitals hold 8.72 electrons, and dxy + dx²−y² − (dxz + dyz)/2 − dz² is −0.33, with z along the axis of Vzz. These counts move charge from anions to cations, so they compare only between sites with like neighbours, and to about 0.03 electron. A positive imbalance makes Vzz more positive, but uneven p orbitals, which aren't counted, often outweigh it.", "The remaining notes are on the crystal's structure and ground state.", "The crystal's relaxation moved far from the starting structure.", "Without a U, the gap in r²SCAN of a compound with moments on an open d shell can be several times too narrow."]}, "run_times": {"this_property": ["r²SCAN single point with electric field gradients (16 atoms, 216 k-points, spin-polarised): 40 s on 16 vCPUs (AMD EPYC).", "r²SCAN single point (16 atoms, 216 k-points, spin-polarised): 48 s on 16 vCPUs (AMD EPYC).", "Together these used 23 vCPU-minutes."]}}